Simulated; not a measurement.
{"formula": "CeCo3B2", "space_group": "P6/mmm", "property": "surface energy and work function", "of": {"face": "(0 0 0 1)", "termination": "half a plane of CeB2, with 3 Co at 1.45 Å beneath it as cut"}, "method": {"name": "r²SCAN on a slab", "program": "dft", "known_error": "In our r²SCAN tests on four faces of Fe and Ni, work functions were 0.25 to 1.0 eV too low, and Fe's mean surface energy matched measurement; other magnets' are untested."}, "notes": ["The slab was started in the crystal's magnetic order, and no other was tried at the face.", "Its f electrons can settle in other orbitals than the crystal's, which isn't checked directly. In our tests that moved a metal's surface energy by about 0.1 J/m², and made an oxide's far too high.", "The surface stress is rough: in our test on one face of a metal, it went from 0.8 to 1.9 N/m with the mesh and the thickness.", "The moments are sizes, for each element's outermost atoms, however deep those lie. Each is within a sphere whose radius is about 0.4 of its atom's shortest bond, so a change in that bond at the face changes the value by that alone.", "The cut leaves half of one plane on each side, and a face that ends in a whole plane can have very different values.", "The cut breaks 26.4 Ce–Co (2.94 to 2.95 Å), 26.4 Co–B (2.07 Å), 8.8 Ce–B (2.96 Å) and 4.4 Ce–Ce (2.90 Å) bonds per nm², for the two new faces together.", "The slab is bare and stoichiometric. A learned potential (PET-OMat) chose its cut and starting positions, from which r²SCAN relaxed it. A reconstruction may have been missed, and no other thickness was tried.", "The remaining notes are on the crystal's structure and ground state.", "r²SCAN leaves the 4f electron of trivalent Ce at the Fermi level, which can make an insulator a metal. A partly filled 4f shell has several states in r²SCAN, and a calculation can end in one that is up to 0.1 eV per atom above the lowest.", "r²SCAN can give a metal moments that are too large, or that the real one lacks, and can choose the wrong order."], "caution": "Some of these results are doubtful; see the notes after them.", "structure": {"cell": {"a": 5.124, "c": 2.897}, "sites": [["Ce", "1a", 0, 0, 0], ["Co", "3g", 0.5, 0, 0.5], ["B", "2c", "1/3", "2/3", 0]], "relaxed_in": "r²SCAN", "starting_structure": "a measured one from the Crystallography Open Database", "slab": {"atoms": 48, "thickness_A": 11.6, "surface_cell": {"a": 5.11, "b": 8.89, "gamma": 90.3}}}, "values": {"surface_energy_J_per_m2": 2.42, "work_function_eV": 2.73, "tensile_surface_stress_averaged_over_directions_N_per_m": 1.4, "outer_atoms_move_out_from_slab_middle_A": {"Ce": 0.24, "B": -0.36}, "moment_within_spheres_of_topmost_atoms_μB": {"Ce": 1.07, "Co": {"least": 0.22, "greatest": 1.05}}, "their_moment_within_spheres_in_the_crystal_μB": {"Ce": 0.54, "Co": 0.72}}, "ground_state": {"method": "r²SCAN", "program": "dft", "energy_above_hull_meV_per_atom": 0, "magnetic_order": "ferrimagnetic"}, "notes_on_the_results": {"notes": ["Those differ slightly, which adds to the error of any difference between the runs, and can by itself fail a check.", "The final run leaves forces of up to 0.23 eV/Å, so the slab isn't fully relaxed.", "Another cut of this face gives 2.28 J/m², as the mean of its two sides.", "The remaining notes are on the crystal's structure and ground state.", "In its magnetic order, a distortion strains the crystal by up to 0.3%, which is averaged out in the structure that is given."]}, "run_times": {"this_property": ["The learned potential PET-OMat, first guess at the structure, which DFT may not use (6 atoms): 12 s on 4 vCPUs (Intel Xeon).", "The learned potential PET-OMat, screening and relaxations of candidate slabs, 3 runs (at most 96 atoms): from 52 s (1 face) to 3.5 min (11 faces) on 16 vCPUs (AMD EPYC), summing to 5.8 min.", "r²SCAN relaxation in a fixed cell, 3 runs (spin-polarised, cell with vacuum): from 4.9 min (36 atoms, 56 k-points, 6 steps) to 12 min (60 atoms, 32 k-points, 6 steps) on 16 vCPUs (Intel Xeon), summing to 24 min.", "r²SCAN single point, 8 runs (spin-polarised): from 7 s (6 atoms, 2,783 k-points) to 9.7 min (30 atoms, 110 k-points, cell with vacuum) on 16 vCPUs, summing to 28 min.", "r²SCAN relaxation in a fixed cell, 2 runs (spin-polarised, cell with vacuum): 22 min (24 atoms, 64 k-points, 6 steps) and 54 min (48 atoms, 40 k-points, 7 steps) on 16 vCPUs (Intel Xeon).", "r²SCAN single point, 2 runs (spin-polarised, cell with vacuum): 15 min (24 atoms, 121 k-points) and 33 min (48 atoms, 77 k-points) on 16 vCPUs.", "Together these used 49 vCPU-hours.", "These runs were for 5 cuts of its faces together."]}}